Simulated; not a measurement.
{"formula": "Ni2.25Pd0.75B", "space_group": "Pnma", "property": "random alloy", "of": {"alloy": "(Ni1-xPdx)3B", "x": 0.25}, "method": {"name": "r²SCAN on a special quasirandom cell of 64 atoms, at 0 K and without the entropy of mixing", "program": "The DFT code, and icet 4.0 for the arrangement", "known_error": "We have no test on such alloys, and in our tests on eight alloys of two metals, the mixing energy missed the measured or fitted one by 17 meV per atom on average, and by 48 in Cu–Au."}, "notes": ["Neither end member was found to have moments, and the cell was calculated without spin.", "The distances are means over each shared site's 2 nearest atoms.", "Pd is spread evenly over 2 kinds of site, though real atoms may prefer one."], "values": {"mixing_energy_meV_per_atom": 66.3, "interaction_parameter_eV_per_shared_site": 0.471, "formation_energy_eV_per_atom": -0.181, "density_g_per_cm3": 9.16, "volume_Å3_per_atom": 10.09, "volume_above_vegards_law_percent": 1.2, "mean_nearest_neighbour_distances_Å": {"Ni–B": 2.03, "Pd–B": 2.16}}, "structure": {"cell": {"a": 5.237, "b": 6.851, "c": 4.501}, "sites": [[{"Ni": 0.75, "Pd": 0.25}, "4c", 0.0316, 0.25, 0.1387], [{"Ni": 0.75, "Pd": 0.25}, "8d", 0.18, 0.0654, 0.6604], ["B", "4c", 0.3839, 0.25, 0.9395]], "relaxed_in": "r²SCAN", "starting_structure": "one between the relaxed Ni3B and Pd3B, both begun in the structure of Ni3B, which is a measured one from the Crystallography Open Database"}, "ground_state": {"method": "r²SCAN", "program": "dft", "energy_above_hull_meV_per_atom": 68}, "notes_on_the_results": {"notes": ["The mixing energy takes the end members on the cell's own k-points, and would be 66.2 meV per atom with them on their usual meshes. In our tests on small cells of metals, the k-points left errors of up to 4 meV per atom in the mixing energy.", "The structure is the supercell's average, in Ni3B's symmetry, and the atoms lie up to 0.34 Å from its sites. A learned potential took the relaxation's first steps, and DFT finished it.", "The formation energy is relative to fcc Pd (ferromagnetic in r²SCAN, unlike the real metal; the moments lower that metal by about 10 meV per Pd atom), ferromagnetic fcc Ni and α-rhombohedral B."]}, "run_times": {"this_property": ["r²SCAN single point, 10 runs (16 atoms): from 16 s (72 k-points, spin-polarised) to 74 s (240 k-points, spin-polarised, light settings) on 4 vCPUs, summing to 6.2 min.", "r²SCAN single point, 2 runs (16 atoms, 240 k-points, spin-polarised, light settings): 11 to 12 s each on 16 vCPUs (AMD EPYC).", "r²SCAN relaxation (16 atoms, 240 k-points, 8 steps): 29 s on 16 vCPUs (Intel Xeon).", "r²SCAN single point with band energies (16 atoms, 320 k-points, bands at 270 k-points): 36 s on 4 vCPUs (AMD EPYC 9R45).", "The learned potential PET-MAD, first guess at the structure, which DFT may not use (16 atoms): 14 s on 4 vCPUs (AMD EPYC).", "r²SCAN single point, 3 runs (16 atoms): from 22 s (48 k-points, spin-polarised) to 33 s (180 k-points, light settings) on 4 vCPUs (Intel Xeon), summing to 77 s.", "r²SCAN single point, 6 runs: from 6 s (16 atoms, 180 k-points, spin-polarised, light settings) to 4.8 min (64 atoms, 150 k-points) on 16 vCPUs, summing to 6.0 min.", "r²SCAN relaxation, 2 runs: 39 s (16 atoms, 200 k-points, 7 steps) and 6.0 min (64 atoms, 80 k-points, 4 steps) on 16 vCPUs (Intel Xeon).", "r²SCAN relaxation (16 atoms, 72 k-points, 5 steps): 34 s on 4 vCPUs (Intel Xeon).", "r²SCAN single point with band energies (16 atoms, 240 k-points, bands at 222 k-points): 40 s on 16 vCPUs (Intel Xeon).", "The learned potential PET-MAD, relaxations of the shaken end members, with the choice of their supercell (64 atoms): 45 s on 4 vCPUs (AMD EPYC).", "icet and the learned potential PET-MAD, search for a special quasirandom structure, and its relaxation to start DFT from (64 atoms): 65 s on 4 vCPUs (AMD EPYC).", "Together these used 4.5 vCPU-hours.", "Its runs, timed or not, include those on its pure end members."]}}